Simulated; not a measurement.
{"step": "Ru(CH2CHCHCH2)* + O* → Ru(CH2CHCHCH)* + OH*", "face": "Ru(0001)", "about": "Part of a network of reactions for the thermal atomic layer deposition of Ru on itself. The slab was cut from the crystal at rev-vdW-DF2's lattice (a = 2.711, c = 4.276 Å), and is 6.4 Å thick, with its lowest 50% of atoms held. In rev-vdW-DF2's tests of this slab with Cl, CO and an adatom, a finer k-mesh than the energies' moved an energy of adsorption by up to 0.01 eV (0.5%), a wider cell (where the site was the same) by 0.01 eV (0.6%), and more held layers by 0.07 eV (3.3%), where the percentages are of those energies' mean size.", "method": "Plane-wave PAW DFT in our DFT code. rev-vdW-DF2 made the structures and vibrations, from starts that learned potentials proposed, and r²SCAN+rVV10, optB88-vdW and RPBE are single points on those structures. optB88-vdW is close kin to rev-vdW-DF2, so their agreement shows little, and RPBE has no dispersion, so it binds large fragments too weakly. A star marks what is adsorbed. Each fragment is alone in its cell on a clean face, where a film that grows is crowded and rough. Energies are electronic, with no zero-point energy unless they say so. The slab is Ru64, with its lowest 32 atoms held, in a cell of 1.02 nm² by 25 Å, with a dipole correction. Its k-mesh is 2×2 shifted for structures and 3×3 shifted for energies, which are extrapolated from a Gaussian smearing of 0.2 eV. Each energy had a search for lower electronic states. rev-vdW-DF2's also tested for a magnet, and the other methods have spin only where it found one. Wavenumbers are with the slab held still, so by the reduced mass the stretch of a bond to one of its atoms is too low, by up to about half where that atom is much the lighter. Reactants and products are each at their lowest found, and apart, from runs that aren't among those timed here. Atoms count as bonded within 1.22 times the sum of their covalent radii plus 0.1 Å, and hollows of different stacking aren't told apart.", "search": "The learned potential PET-MAD began 18 scans and 40 guesses with the bonds half made, and refined the lowest, which it also tried at 24 other places. Another learned potential climbed from 32 copies of the lowest tops. DFT tried 4 of the lowest paths, and a lower one may exist. Moves between sites and conformers are taken to be faster than the step. One calculator jumped between all these structures, which is the likely cause of any warning on its trajectory's energy.", "known_errors": ["Against 15 barriers of small molecules on Ru, Rh, Ir and NiAl, derived from measurements (three are those of functionals that match molecular beams, one of them RPBE), the mean absolute error was 0.41 eV (46% of the mean size) in rev-vdW-DF2, 0.50 (55%) in r²SCAN+rVV10, 0.35 (39%) in optB88-vdW and 0.16 (18%) in RPBE. On average rev-vdW-DF2 put the 7 from the gas 0.56 eV (77%) too low, the 5 splittings on the surface 0.29 eV (31%) too low and the 3 recombinations 0.28 eV (22%) too high. In rev-vdW-DF2, 29 differences between them of over 0.2 eV (0.87 on average) were 58% off, and 86% had the right sign. So rev-vdW-DF2 missed our pass mark (0.2 eV and 25%, with differences under 50% off and 85% right in sign). RPBE met it. Trends between faces are barely tested. No measured case had a halogen, a precursor or a large ligand, or was on Mo or a silicide.", "In all 26 whole reactions that were checked against tabulated enthalpies (of metal halides, carbonyls and RuO₄), all four methods put the way from the gaseous precursor to the film too far uphill, by a mean 1.6 to 1.9 eV a molecule (47% to 57% of the mean size). Their spread doesn't show this error, and how it's shared among the steps is unknown.", "A random 162 steps were searched again on PET-MAD alone, about three times as hard and from another seed. In rev-vdW-DF2 its top was over 0.1 eV lower (about 14% of a typical barrier) in 24, and that much higher in 11. Only 10 of the lower ones were converged saddles that lead to the products, and those were at most 0.5 eV lower.", "As a test of the program alone, VASP made r²SCAN+rVV10 single points on the same structures for 1099 steps of smaller fragments without spin. Its barriers differed from our DFT code's by a mean 0.004 eV (0.6% of their mean size), and by at most 0.03."], "outcome": "The top is a saddle that was converged on DFT's forces, with a negative curvature along its mode. DFT relaxations from its two sides gave the structures before and after it. Those could stop at 0.05 eV/Å, so either may be a shelf and no true minimum.", "top_above_the_reactants_eV": {"rev-vdW-DF2": 1.51, "r²SCAN+rVV10": 1.64, "optB88-vdW": 1.54, "RPBE": 1.51, "range": "0.13 eV, 8% of their mean size (0.13 eV without RPBE)"}, "reaction_energy_eV": {"rev-vdW-DF2": 0.45, "r²SCAN+rVV10": 0.51, "optB88-vdW": 0.47, "RPBE": 0.55, "range": "0.10 eV, 20% of their mean size (0.06 eV without RPBE)", "signs": "agree"}, "rates": {"about": "By transition-state theory, at kT/h over the highest in free energy of the top and the two sides, with no tunnelling, diffusion or count of equivalent paths. Where two fragments meet, a constant is per site, and is to be multiplied by both coverages. The adsorbate's atoms vibrate harmonically on a rigid slab, with imaginary modes and those under 50 cm⁻¹ raised to that, which understates the entropy of what is loosely bound.", "°C": [200, 300, 400], "forward": {"rev-vdW-DF2_zero_point_change_to_the_top_eV": -0.14, "rev-vdW-DF2_prefactor_over_the_top_at_300_°C_per_s": "1.4e+13", "log10_rate_constant_per_s": {"rev-vdW-DF2": [-1.6, 1.0, 2.9], "r²SCAN+rVV10": [-2.9, 0.0, 2.0], "optB88-vdW": [-1.9, 0.8, 2.7], "RPBE": [-1.6, 1.1, 2.9], "range": [1.3, 1.1, 0.9], "range_without_RPBE": [1.3, 1.0, 0.9]}}, "backward": {"rev-vdW-DF2_zero_point_change_to_the_top_eV": -0.09, "rev-vdW-DF2_prefactor_over_the_top_at_300_°C_per_s": "8.6e+12", "log10_rate_constant_per_s": {"rev-vdW-DF2": [2.5, 4.3, 5.6], "r²SCAN+rVV10": [1.8, 3.8, 5.1], "optB88-vdW": [2.5, 4.3, 5.6], "RPBE": [3.6, 5.3, 6.4], "range": [1.8, 1.5, 1.3], "range_without_RPBE": [0.7, 0.5, 0.5]}}}, "in_rev-vdW-DF2": {"apart": {"Ru(CH2CHCHCH2)*": "Ru to 3 Ru; C to 3 Ru", "O*": "O to 3 Ru", "Ru(CH2CHCHCH)*": "Ru to 3 Ru; C to 3 Ru; H to 1 Ru; C to 1 Ru", "OH*": "O to 3 Ru"}, "along_the_path": {"before": {"eV_against_the_top_on_the_structures_mesh": -1.28, "parting_C2–H3_Å": 1.11, "forming_H3–O12_Å": 2.48, "bonded": "Ru to 3 Ru; C to 3 Ru; O to 3 Ru"}, "top": {"eV_against_the_top_on_the_structures_mesh": 0.0, "parting_C2–H3_Å": 1.55, "forming_H3–O12_Å": 1.28, "bonded": "Ru to 3 Ru; C to 2 Ru; H to 1 Ru; O to 3 Ru"}, "after": {"eV_against_the_top_on_the_structures_mesh": -0.91, "parting_C2–H3_Å": 3.24, "forming_H3–O12_Å": 0.97, "bonded": "Ru to 3 Ru; C to 3 Ru; O to 3 Ru"}}, "at_the_top": {"bonds_to_the_slab_Å": {"Ru1–Ru(s)": [2.38, 2.39, 2.6], "C2–Ru(s)": [2.13, 2.26], "H3–Ru(s)": [1.9], "O12–Ru(s)": [2.1, 2.12, 2.14]}, "own_bonds_Å": {"Ru1–C5": 2.37, "C2–C5": 1.46, "Ru1–C7": 2.17, "C5–C7": 1.43, "Ru1–C9": 2.17, "C7–C9": 1.42}, "bader_charge_e": -0.92, "bader_charges_e": {"Ru1": 0.21, "C2": -0.41, "C5": -0.1, "C7": -0.1, "C9": -0.17, "O12": -0.94}, "work_function_eV": {"clean": 5.3, "with_it": 4.56}, "d_band_centre_of_the_bonded_atoms_when_clean_eV": -1.46, "largest_move_of_a_slab_atom_Å": 0.15, "wavenumbers_cm-1": "1598i 45 115 149 160 171 200 276 283 324 343 370 406 424 455 616 656 761 809 856 895 905 1016 1106 1129 1185 1201 1270 1393 1422 1458 2861 2947 3015 3033 3115", "structure_Å": "Ru1 0.00 0.00 1.82; C2 -3.10 -1.25 1.82; H3 -4.53 -0.65 1.89; H4 -3.13 -2.26 2.29; C5 -2.24 -0.31 2.53; H6 -2.53 0.75 2.51; C7 -1.23 -0.71 3.46; H8 -1.10 -1.79 3.63; C9 -0.26 0.20 3.97; H10 -0.51 1.26 4.09; H11 0.51 -0.18 4.64; O12 -5.61 -0.14 1.44; Ru(s) -1.67 -0.99 0.09; Ru(s) 1.27 -1.00 0.06; Ru(s) -0.21 1.55 0.03; Ru(s) -4.22 -0.96 0.04; Ru(s) -6.99 -0.94 0.06; Ru(s) -5.64 1.45 0.06"}}, "run_times": ["a search for a fragment's poses with the learned potential PET-MAD (75 atoms): 792 s on 16 vCPUs (AMD EPYC).", "a search for a step's saddles with the learned potential PET-MAD (76 atoms): 1,166 s on 16 vCPUs (AMD EPYC).", "rev-vdW-DF2 search for a saddle and its ends in our DFT code, with the learned potential PET-MAD choosing the steps, 2 runs (76 atoms): 587 to 1,060 s each on 16 vCPUs (AMD EPYC).", "rev-vdW-DF2 relaxation of a slab in our DFT code (64 atoms): 29 s on 16 vCPUs (AMD EPYC).", "rev-vdW-DF2 single point on a slab in our DFT code, with a search for lower electronic states, 3 runs (64 to 76 atoms): 18 to 378 s each on 16 vCPUs (AMD EPYC).", "r²SCAN+rVV10 single point on a slab in our DFT code, with a search for lower electronic states, 2 runs (64 to 76 atoms): 115 to 220 s each on 16 vCPUs (AMD EPYC).", "optB88-vdW single point on a slab in our DFT code, with a search for lower electronic states, 2 runs (64 to 76 atoms): 35 to 90 s each on 16 vCPUs (AMD EPYC).", "RPBE single point on a slab in our DFT code, with a search for lower electronic states, 2 runs (64 to 76 atoms): 31 to 58 s each on 16 vCPUs (AMD EPYC).", "searches for saddles and their ends with a learned potential, and not DFT (76 atoms): 15 s on one shared H100.", "rev-vdW-DF2 force constants of an adsorbate by finite differences in our DFT code, 2 runs (76 atoms): 858 to 1,056 s each on 16 vCPUs (AMD EPYC)."]}